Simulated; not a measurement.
{"formula": "C16H15IN2", "space_group": "P-1", "property": "spin–orbit splittings at the band edges", "method": {"name": "r²SCAN with spin–orbit coupling", "program": "dft", "known_error": "In our tests on 11 semiconductors with no atom heavier than tellurium, r²SCAN's split-off energies were typically 5% under the measured ones (in Carrier and Wei, arXiv:cond-mat/0403409), while its gaps are usually too narrow, and its spin splittings have had only one test against measurement (Sakano et al., arXiv:1205.3005)."}, "notes": ["The bands, and so the gap, were made self-consistent with spin–orbit coupling, with no atom moved.", "The crystal has an inversion, which with time reversal keeps every level twofold, so no band's spins are split.", "Coordinates of k are in the reciprocal axes of the conventional cell."], "caution": "The crystal's structure or ground state is in some doubt; see the notes after the results.", "values": {"r²SCAN_gap_without_the_coupling_eV": 1.92, "r²SCAN_gap_with_the_coupling_eV": 1.86, "valence_top_at": "zone-boundary point k = (0.5, 0, 0.5)", "conduction_bottom_at": "zone-boundary point k = (0.5, 0.5, 0.5)", "valence_spin_splitting_meV": 0, "valence_spin_splitting_coefficient_α_eV_Å": 0, "conduction_spin_splitting_meV": 0, "conduction_spin_splitting_coefficient_α_eV_Å": 0}, "structure": {"cell": {"a": 8.007, "b": 9.115, "c": 10.704, "alpha": 73.8, "beta": 70.69, "gamma": 75.58}, "sites": [["C", "2i", 0.0087, 0.2565, 0.0709], ["C", "2i", 0.0218, 0.6583, 0.7273], ["C", "2i", 0.0624, 0.2413, 0.1877], ["C", "2i", 0.0943, 0.1653, 0.9703], ["C", "2i", 0.1385, 0.6256, 0.9478], ["C", "2i", 0.1657, 0.0622, 0.6734], ["C", "2i", 0.1715, 0.0341, 0.5511], ["C", "2i", 0.2197, 0.5298, 0.8587], ["C", "2i", 0.2346, 0.0451, 0.9732], ["C", "2i", 0.2467, 0.4411, 0.6561], ["C", "2i", 0.2866, 0.9674, 0.7439], ["C", "2i", 0.2947, 0.9132, 0.4966], ["C", "2i", 0.3191, 0.9562, 0.8719], ["C", "2i", 0.4092, 0.8459, 0.6868], ["C", "2i", 0.4157, 0.817, 0.5644], ["C", "2i", 0.4573, 0.8297, 0.8842], ["H", "2i", 0.0165, 0.3377, 0.3617], ["H", "2i", 0.0361, 0.1973, 0.8863], ["H", "2i", 0.0644, 0.1545, 0.7121], ["H", "2i", 0.0749, 0.1056, 0.4983], ["H", "2i", 0.1709, 0.1515, 0.2123], ["H", "2i", 0.188, 0.6097, 0.0345], ["H", "2i", 0.1427, 0.4013, 0.6357], ["H", "2i", 0.288, 0.0086, 0.0605], ["H", "2i", 0.3243, 0.5053, 0.5613], ["H", "2i", 0.2946, 0.8925, 0.4015], ["H", "2i", 0.335, 0.4398, 0.8676], ["H", "2i", 0.334, 0.3438, 0.7011], ["H", "2i", 0.4028, 0.3364, 0.236], ["H", "2i", 0.5139, 0.7804, 0.9686], ["H", "2i", 0.488, 0.2774, 0.4754], ["N", "2i", 0.1601, 0.5443, 0.7509], ["N", "2i", 0.4883, 0.2336, 0.2258], ["I", "2i", 0.2723, 0.6168, 0.2758]], "relaxed_in": "r²SCAN+rVV10", "starting_structure": "a measured one from the Crystallography Open Database"}, "ground_state": {"method": "r²SCAN+rVV10", "program": "dft", "energy_above_hull_meV_per_atom": 173, "magnetic_order": "none"}, "notes_on_the_results": {"notes": ["Without the coupling, neither edge is a threefold level that lies clear of the other bands, so no split-off energy is given.", "The remaining notes are on the crystal's structure and ground state.", "Its volume ends 6% smaller than in the measured structure from which it began. The calculation leaves out thermal and zero-point expansion.", "In our tests on crystals of molecules, so narrow a gap in r²SCAN+rVV10 was typically 25 to 40% narrower than HSE06's, which may itself be too narrow."]}, "run_times": {"this_property": ["r²SCAN single point, 2 runs (68 atoms): 15 s (18 k-points) and 28 s (60 k-points) on 16 vCPUs (Intel Xeon).", "r²SCAN single point with band energies, 3 runs (68 atoms, 18 k-points): from 23 s to 41 s (both of those: bands at 69 k-points) on 16 vCPUs, summing to 92 s.", "r²SCAN+SOC single point with band energies (68 atoms, 18 k-points, with a search for the band edges over many further k-points): 22 s on 16 vCPUs (AMD EPYC).", "Together these used 42 vCPU-minutes."]}}